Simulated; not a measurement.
{"formula": "Ni5(Se2O5)2(HSeO3)2Cl4", "space_group": "C2/c", "property": "relaxed structure and formation energy", "method": {"name": "r²SCAN+U (U = 2.4 eV on Ni)", "program": "dft", "known_error": "On oxides and halides with a U in our tests, it missed measured formation enthalpies by 0.03 eV per atom and volumes by 1% on average. Its competing phases and elements may have used any of our builds. Put on one zero, their energies agreed within 0.13 meV per atom in nine of ten, but about one magnetic run in fifty ended in another state."}, "notes": ["A learned potential took the relaxation's first steps, and DFT finished it. No distortion of lower symmetry was looked for, except any that an order of spins or orbitals brings, so the crystal may be unstable against one.", "The hull is built from a list of measured and predicted phases of these elements, in the same method. Most of those were relaxed by a learned potential and then loosely by DFT, which in a few left the potential's cell as it was.", "The energies of the metals with a U, and of O₂, F₂ and Cl₂, each have a shift that is fitted to measured formation enthalpies.", "A label such as Ni1 counts that element's sites, in the structure's order.", "Our list of phases has no other structure of this formula, so none was compared.", "In our tests on oxides of divalent Mn or Ni, the gap in r²SCAN with a U was mostly too narrow, by up to 1.8 eV.", "r²SCAN+U can choose the wrong magnetic order, or give one to a crystal that really has none."], "caution": "Some of these results are doubtful; see the notes after them.", "values": {"formation_energy_eV_per_atom": -1.026, "energy_above_hull_meV_per_atom": 0, "band_gap_eV": 3.24, "gap_is_direct": false, "least_direct_gap_eV": 3.36, "density_g_per_cm3": 3.75, "volume_Å3_per_atom": 15.67, "magnetic_order": "ferrimagnetic", "kind_of_order_is_decided_in_this_method": false, "net_moment_μB_per_formula_unit": 2.0, "dimensions_of_bonding": 3, "is_polar": false, "nearest_neighbours_Å": {"H–O": 0.99, "Se–O": 1.66, "Ni–O": 2.03, "Ni–Cl": 2.34}, "neighbours": {"Ni1": "4 O (2 at 2.04 and 2 at 2.19 Å) and 2 Cl at 2.40 Å [NiO₄Cl₂ octahedron, angles 80 to 100°]", "Ni2": "4 O at 2.03 to 2.11 Å and 2 Cl at 2.34 and 2.41 Å [NiO₄Cl₂ octahedron, angles 80 to 98°]", "Ni3": "5 O at 2.05 to 2.08 Å and 1 Cl at 2.36 Å [NiO₅Cl octahedron, angles 80 to 98°]", "H": "1 O at 0.99 Å, facing 1 O at 1.72 Å (O–H···O 158°)", "Se1, Se2 and Se3": "3 O at 1.66 to 1.82 Å [SeO₃ trigonal pyramid]", "Cl1 and Cl2": "2 Ni at 2.34 to 2.41 Å (84 to 88° apart)", "O1": "1 Se at 1.66 Å and 1 Ni at 2.04 Å (Se–O–Ni 127°)", "O2": "1 H at 0.99 Å and 1 Se at 1.77 Å", "O3, O5, O6, O7 and O8": "1 Se at 1.68 to 1.70 Å and 2 Ni at 2.03 to 2.19 Å", "O4": "2 Se at 1.81 and 1.82 Å (123° apart)"}, "shortest_distances_of_other_pairs_Å": {"Ni–Ni": 3.13}, "lowest_mixture_of_other_formulas": [{"formula": "Ni3Se4O10Cl2", "space_group": "C2/m", "share_of_atoms": 0.576, "formation_energy_eV_per_atom": -1.008, "structure_is_from": "the Materials Project"}, {"formula": "Ni(HSeO3)2", "space_group": "P2_1/c", "share_of_atoms": 0.333, "formation_energy_eV_per_atom": -1.032, "structure_is_by_analogy": true}, {"formula": "NiCl2", "space_group": "R-3m", "share_of_atoms": 0.091, "formation_energy_eV_per_atom": -1.044, "structure_is_from": "the Materials Project"}], "energy_above_that_mixture_meV_per_atom": -7}, "structure": {"cell": {"a": 21.806, "b": 8.428, "c": 12.76, "beta": 118.14}, "sites": [["Ni", "4a", 0, 0, 0], ["Ni", "8f", 0.1638, 0.0774, 0.1899], ["Ni", "8f", 0.2431, 0.2029, 0.8748], ["H", "8f", 0.0281, 0.3459, 0.9448], ["Se", "8f", 0.0979, 0.1958, 0.9023], ["Se", "8f", 0.115, 0.2934, 0.5988], ["Se", "8f", 0.18, 0.4311, 0.2913], ["Cl", "8f", 0.0593, 0.1048, 0.198], ["Cl", "8f", 0.237, 0.0729, 0.4023], ["O", "8f", 0.035, 0.2253, 0.5541], ["O", "8f", 0.0712, 0.3742, 0.9414], ["O", "8f", 0.0986, 0.0678, 0.0061], ["O", "8f", 0.108, 0.4428, 0.6958], ["O", "8f", 0.1646, 0.1626, 0.7062], ["O", "8f", 0.1815, 0.2548, 0.9536], ["O", "8f", 0.1863, 0.3148, 0.1893], ["O", "8f", 0.2464, 0.4402, 0.8315]], "relaxed_in": "r²SCAN+U (U = 2.4 eV on Ni)", "before_relaxation": {"source": "a calculated one from the Materials Project", "space_group": "C2/c", "cell": {"a": 21.732, "b": 8.386, "c": 12.631, "beta": 118.21}, "sites": [["Ni", "4a", 0, 0, 0], ["Ni", "8f", 0.1641, 0.0754, 0.1892], ["Ni", "8f", 0.2433, 0.2046, 0.8747], ["H", "8f", 0.027, 0.3439, 0.9431], ["Se", "8f", 0.0974, 0.1948, 0.8995], ["Se", "8f", 0.1144, 0.2953, 0.5961], ["Se", "8f", 0.1795, 0.428, 0.2918], ["Cl", "8f", 0.0605, 0.1045, 0.1996], ["Cl", "8f", 0.2378, 0.0717, 0.4023], ["O", "8f", 0.034, 0.2255, 0.5526], ["O", "8f", 0.0699, 0.374, 0.9383], ["O", "8f", 0.098, 0.0653, 0.0048], ["O", "8f", 0.1072, 0.4449, 0.6945], ["O", "8f", 0.165, 0.1641, 0.7053], ["O", "8f", 0.1817, 0.2554, 0.9526], ["O", "8f", 0.1859, 0.3116, 0.1877], ["O", "8f", 0.2465, 0.4424, 0.833]]}}, "notes_on_the_results": {"notes": ["Through its 2 Cl and 4 O, Ni1 shares edges with 2 Ni, and corners with 4 Se. Through its 2 Cl and 4 O, Ni2 shares edges with 3 Ni, and corners with 4 Se. Through its 1 Cl and 5 O, Ni3 shares edges with 3 Ni, and corners with 5 Se. Through its 3 O, Se1 shares corners with 4 Ni. Through its 3 O, Se2 shares corners with 3 Ni and 1 Se (Se–O–Se 123°). Through its 3 O, Se3 shares corners with 4 Ni and 1 Se (Se–O–Se 123°).", "The formation energy is relative to Ni's fitted energy, H₂ molecules, trigonal Se, Cl₂'s fitted energy and O₂'s fitted energy.", "The relaxed crystal is itself among the listed phases, one from the Materials Project, and the Materials Project or the COD lists a sample in its space group.", "The magnetic order is undecided, since the lowest states are too close to rank with confidence.", "The gap depends on the order: in r²SCAN+U and on the same k-points, another state, with opposed spins and no net moment, has a gap that is 0.18 eV wider.", "Occupations of the d shells' natural orbitals, out of 1 for each spin, with U = 2.4 eV on Ni: Ni1, majority 1.00 × 4, 0.99 and minority 1.00 × 3, 0.16, 0.11; Ni2, majority 1.00 × 3, 0.99 × 2 and minority 1.00 × 3, 0.15, 0.14; Ni3, majority 1.00 × 3, 0.99 × 2 and minority 1.00 × 2, 0.99, 0.14, 0.13.", "The band gap runs from the top of the valence bands at a point near k = (1, 0.33, 0) in the majority spin to the bottom of the conduction bands at Γ in the other. The least direct gap within one spin lies at the zone-boundary point k = (1, 0, 0). Here k is in the reciprocal axes of the conventional cell."]}, "run_times": {"relaxation_and_ground_state": ["The learned potential PET-OMat, first guess at the structure, which DFT may not use (66 atoms): 16 s on 4 vCPUs (AMD EPYC).", "r²SCAN+U single point, 83 runs: from 8 s (66 atoms, 9 k-points, light settings) to 3.1 min (66 atoms, 48 k-points, spin-polarised) on 16 vCPUs, summing to 48 min.", "r²SCAN+U relaxation (66 atoms, 12 k-points, spin-polarised, 8 steps): 72 s on 16 vCPUs (AMD EPYC).", "r²SCAN+U single point with band energies, 3 runs (66 atoms, 48 k-points, spin-polarised): from 60 s (bands at 11 k-points) to 2.2 min (bands at 48 k-points) on 16 vCPUs (AMD EPYC), summing to 5.4 min.", "Together these used 14 vCPU-hours."]}}